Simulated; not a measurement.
{"formula": "NaBH4", "space_group": "P4_2/nmc", "property": "point defect", "of": {"defect": "Si on B's site"}, "method": {"name": "HSE06 supercell at one k-point, with the atoms held where r²SCAN left them after a search in PBEsol, and corrected for its size", "program": "VASP 6.6.1, with our DFT code for the band gap and the permittivities, and pydefect 0.10.1 for the correction"}, "notes": ["Charges from +1 to −1 were calculated, in a supercell of 96 atoms whose images lie 10.4 Å apart. There, at one mean-value k-point, away from Γ, VASP relaxed eleven defect structures with PBEsol, and then, with r²SCAN, the best at each charge that the defect held. A relaxation stops, often at its first step in the second functional, once it is predicted to gain under 4 meV more in the first or 8 meV in the second, and that gain is counted. One that runs out of steps may have up to 50 meV left. The size correction (after Kumagai and Oba) uses a static permittivity of 4.9 to 7.6 by axis.", "Only the nearest neighbours are listed, so longer bonds may be left out.", "The remaining notes are on the crystal's structure and ground state.", "The gap in r²SCAN is typically 20 to 30% too narrow, by our tests."], "caution": "Some of these results are doubtful; see the notes after them.", "values": {"host_band_gap_eV": 7.62, "stable_charges": [1, -1], "further_charges_may_be_stable": true, "transition_levels": [{"charges": "+1/-1", "above_valence_band_eV": 5.19, "below_conduction_band_eV": 2.43}]}, "structure": {"origin_choice": 2, "cell": {"a": 4.294, "c": 5.803}, "sites": [["Na", "2a", 0.75, 0.25, 0.75], ["B", "2b", 0.75, 0.25, 0.25], ["H", "8g", 0.25, 0.5175, 0.6295]], "relaxed_in": "r²SCAN", "starting_structure": "a calculated one from the Materials Project"}, "ground_state": {"method": "r²SCAN", "program": "our DFT code", "energy_above_hull_meV_per_atom": 0, "magnetic_order": "none"}, "notes_on_the_results": {"notes": ["VASP then ran HSE06 on three of the defect's structures and on the perfect cell, with the atoms held. Those are the states that were stable in r²SCAN or might become so, and the hybrid hasn't tested any other charge. The valence-band top is the perfect cell's highest level, moved by r²SCAN's step from its k-point to the true top, and the gap of 7.6 eV is HSE06's by our DFT code.", "As the Fermi level rises through the gap, the defect's charge goes from +1 to −1. (+1/−1) lies 5.19 eV above the valence-band top and 2.43 eV below the conduction-band bottom. It takes more than one electron at once, but there the charge 0 lies 0.06 eV higher, so near that a negative U isn't shown.", "Counting from the valence-band top, the study from r²SCAN's energies, in the same gap, has (+1/0) at 5.15 eV; (0/−1) at 5.15 eV.", "At a charge of +1, it has 4 H at 1.47 Å, where B had 4 H at 1.22 Å. At a charge of −1, it has 4 H at 1.54 to 1.68 Å, where B had 4 H at 1.22 Å, and 2 H atoms have moved 1.1 to 1.2 Å off their sites.", "At a charge of −1 at least one starting structure didn't settle, or rearranged the whole cell, and is left out.", "HSE06 often makes so wide a gap too narrow, by a few tenths of an eV or, in the widest, by over 2 eV, so levels may lie further from one edge or both than is given, and one just inside the true gap may be missed.", "The remaining notes are on the crystal's structure and ground state.", "The crystal's relaxation began in space group P-42_1c with 12 atoms in the primitive cell, and ended within 0.03 Å of the higher symmetry of space group P4_2/nmc."], "on_the_method": {"known_error": "Twenty donors' levels were 0.13 eV from measured ones on average, but the eight deeper than 0.1 eV were 0.3 off and the worst 1.2."}}, "run_times": {"this_property": ["Our DFT code, r²SCAN single point, 2 runs (12 atoms): 4 s (96 k-points) and 6 s (360 k-points) on 4 vCPUs (Intel Xeon).", "Our DFT code, HSE06 single point with band energies (12 atoms, 54 k-points, bands at 4 k-points): 17 s on 16 vCPUs (AMD EPYC).", "Our DFT code, r²SCAN single point with band energies (12 atoms, 245 k-points, bands at 4 k-points): 5 s on 4 vCPUs (Intel Xeon).", "Our DFT code, r²SCAN DFPT Γ-point phonons, permittivity and Born charges with their ground state (12 atoms, 96 k-points, further k-points of its own for the field's response): 15 s on 16 vCPUs (AMD EPYC).", "pydefect, finite-size charge corrections, 12 runs: 2 to 4 s each on 4 vCPUs (AMD EPYC), summing to 28 s.", "Its runs, timed or not, include those on the perfect crystal, and the semilocal search for the defect's structures."]}}